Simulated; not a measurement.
{"formula": "SrY2Si3O10", "space_group": "P-1", "property": "point defect", "of": {"defect": "Mg on Y's site", "site": ["Y", "2i", 0.3406, 0.237, 0.6903]}, "method": {"name": "r²SCAN supercell at one k-point, searched from several starting structures in PBEsol, corrected for its size, and set against HSE06's band edges", "program": "VASP 6.6.1, with our DFT code for the band edges and the permittivity, and pydefect 0.10.1 for the correction", "known_error": "Twenty-four acceptors' levels were 0.26 eV from measured ones on average, and mostly too deep, and localised holes were up to 0.8 eV too deep; formation energies were 0.5 eV off for Schottky and Frenkel pairs, nearly all in halides, and a like calculation of neutral oxygen vacancies was 0.8 eV off."}, "notes": ["Charges from +1 to −1 were calculated, in a supercell of 64 atoms whose images lie 9.5 Å apart. There, at one mean-value k-point, away from Γ, VASP relaxed nine defect structures with PBEsol, and then, with r²SCAN, the best at each charge that the defect held. A relaxation stops, often at its first step in the second functional, once it is predicted to gain under 4 meV more in the first or 8 meV in the second, and that gain is counted. One that runs out of steps may have up to 50 meV left. The size correction (after Kumagai and Oba) uses a static permittivity of 8.7 to 11.2 by axis. Of two sites it is on the one that is lowest at a charge of −1, by 0.41 eV in PBEsol. Its other charges were started only there, and on another site its levels may differ.", "The remaining notes are on the crystal's structure and ground state.", "The gap in r²SCAN is typically 20 to 30% too narrow, by our tests."], "caution": "Some of these results are doubtful; see the notes after them.", "structure": {"cell": {"a": 6.763, "b": 6.901, "c": 9.281, "alpha": 72.31, "beta": 86.39, "gamma": 88.05}, "sites": [["Sr", "2i", 0.0977, 0.4057, 0.3179], ["Y", "2i", 0.3406, 0.237, 0.6903], ["Y", "2i", 0.3609, 0.7458, 0.9927], ["Si", "2i", 0.1651, 0.8583, 0.3319], ["Si", "2i", 0.1726, 0.2272, 0.0412], ["Si", "2i", 0.3791, 0.755, 0.6273], ["O", "2i", 0.0303, 0.2781, 0.618], ["O", "2i", 0.0329, 0.7088, 0.0371], ["O", "2i", 0.1153, 0.0855, 0.2195], ["O", "2i", 0.2397, 0.8859, 0.4883], ["O", "2i", 0.2698, 0.5445, 0.7169], ["O", "2i", 0.3184, 0.3994, 0.0656], ["O", "2i", 0.3226, 0.1029, 0.9546], ["O", "2i", 0.3308, 0.7427, 0.2506], ["O", "2i", 0.3862, 0.8945, 0.7404], ["O", "2i", 0.4116, 0.2929, 0.4482]], "relaxed_in": "r²SCAN", "starting_structure": "a measured one from the Crystallography Open Database"}, "values": {"host_band_gap_eV": 6.82, "stable_charges": [0, -1], "further_charges_may_be_stable": true, "transition_levels": [{"charges": "0/-1", "above_valence_band_eV": 1.87, "below_conduction_band_eV": 4.94, "kind": "hole localised at the defect"}], "formation_energy_with_fermi_level_at_valence_band_top_eV": {"0": 1.46, "-1": 3.33}, "formation_energy_with_fermi_level_in_mid_gap_eV": -0.07, "growth_for_these_energies": {"favours_the_defect": "most", "chemical_potentials_from_elements_at_0_K_eV": {"Mg": -5.18, "Y": -8.57}, "in_equilibrium_with": ["O₂ gas at 1000 K and 1 bar", "solid Y₂Si₂O₇ from the Materials Project", "solid SrMgSi₂O₆ from our own calculations"]}, "unpaired_electrons": {"0": 1, "-1": 0}, "capture_of_a_carrier": {"charge_before": 0, "captures": "electron", "zero_phonon_line_eV": 4.94, "relaxation_energy_eV": 1.37, "mean_phonon_energy_meV": 73, "huang_rhys_factor": 18.9, "classical_barrier_to_nonradiative_capture_eV": 2.32, "emission_peak_if_radiative_eV": 3.57, "emission_width_at_300_K_eV": 0.79}}, "ground_state": {"method": "r²SCAN", "program": "our DFT code", "energy_above_hull_meV_per_atom": 0, "magnetic_order": "none"}, "notes_on_the_results": {"notes": ["Aligned by the mean electrostatic potential, HSE06's valence-band top lies 0.81 eV below r²SCAN's, and its conduction-band bottom 0.26 eV above r²SCAN's, whose gap is 5.74 eV with the supercell's settings. Unless it is said below, a deep level stays put while those edges move, so its depth changes by that edge's shift.", "At the level (0/−1) the hole is localised on a single O (one with 1 Mg, 1 Si and 1 Sr neighbours). Its energy is taken from the orbital that it empties, in the distorted cell with that orbital filled, since r²SCAN would spread it out, and moves with the valence-band top from r²SCAN to HSE06. It isn't known whether the defect can turn positive, since no starting structure put a second hole into the first one's distortion.", "At a charge of −1, it has 6 O at 2.05 to 2.29 Å, where Y had 6 O at 2.19 to 2.34 Å. At a charge of 0 the defect has the localised hole. 78% of its orbital is on one O, with 13% on another O nearby. The first O's bond to Si, of 1.60 Å, lengthens by 0.07 Å, its bond to Mg, of 2.05 Å, lengthens by 0.19 Å, and its bond to Sr, of 2.45 Å, lengthens by 0.16 Å.", "At a charge of 0 the defect can capture an electron from the conduction-band bottom, which frees 4.94 eV. The atoms then move, by 2.8 amu^½ Å in mass-weighted distance, and give 1.37 eV to phonons, so the emission peaks at 3.57 eV. Of that relaxation, 0.44 eV is the correction for the cell's size, mostly for the ions' polarisation beyond it. The motion and its forces are only those within the cell. By the forces that set off that motion, the phonons' mean energy is 73 meV, and so the Huang–Rhys factor is 19. That makes the band 0.74 eV wide at half its height in the cold, and 0.79 eV at 300 K. The two states' parabolas cross 2.3 eV up, which is the classical barrier to capture without light. Any error in HSE06's gap passes into these energies. Stiff modes rule the phonons' mean energy, so the Huang–Rhys factor is a lower bound. The electron is taken from its band's edge, though by this method it first traps itself in this crystal, by 0.49 eV, which would lower the zero-phonon line by as much. In our tests in GaN, this method's emission peaks were 0.15 to 0.9 eV too low.", "By this method a hole also traps itself in the perfect crystal, by 1.02 eV, so no more than the rest of its depth binds it to the defect.", "O₂ is taken as no richer than at 1000 K and 1 bar, and all else is at 0 K. With the Fermi level less than 3.48 eV below the conduction-band bottom its energy is below zero, so it would form until it had pushed the Fermi level back.", "Only the nearest neighbours are listed, so longer bonds may be left out. HSE06 often makes so wide a gap too narrow, by a few tenths of an eV or, in the widest, by over 2 eV, so levels may lie further from one edge or both than is given, and one just inside the true gap may be missed. The edges' error also passes into the formation energies of charged states, and of those with a shallow or localised carrier."]}, "run_times": {"this_property": ["Our DFT code, r²SCAN single point (32 atoms, 24 k-points): 6 s on 16 vCPUs (AMD EPYC).", "Our DFT code, HSE06 single point with band energies (32 atoms, 18 k-points, bands at 1 k-point): 2.8 min on 16 vCPUs (AMD EPYC).", "Our DFT code, r²SCAN single point with band energies (32 atoms, 54 k-points, bands at 4 k-points): 13 s on 16 vCPUs (Intel Xeon).", "Our DFT code, r²SCAN DFPT Γ-point phonons, permittivity and Born charges with their ground state (32 atoms, 24 k-points, further k-points of its own for the field's response): 86 s on 16 vCPUs (AMD EPYC).", "pydefect, finite-size charge corrections, 17 runs: 2 to 3 s each on 4 vCPUs (AMD EPYC), summing to 40 s.", "Its runs, timed or not, include those on the perfect crystal, and any on an element, but not those behind its hull of competing phases."]}}